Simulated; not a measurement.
{"series": "cyclo[CH2CHCHCHCHCHCHCH]* → cyclo[CCHCH2CHCHCHCHCH]* + H*, on the clean faces of conductors", "what_changes": "the face", "about": "These values are gathered from the members' own records, and the series may have further members that aren't given here. A pair of members is compared in the methods that have both. The methods disagree on it if two put it in opposite orders, each by more than any stated margin, and it's otherwise too close to tell if one is within that margin. Signs are counted likewise. A percentage is null where the mean size is within the margin. Agreement between methods doesn't show that they're right.", "quantities": [{"quantity": "the reaction's energy, in eV", "methods_and_checks": ["Plane-wave PAW DFT. rev-vdW-DF2 made the structures and vibrations, from starts that learned potentials proposed, and r²SCAN+rVV10, optB88-vdW and RPBE are single points on those structures. optB88-vdW is close kin to rev-vdW-DF2, so their agreement shows little, and RPBE has no dispersion, so it binds large fragments too weakly. A star marks what is adsorbed. Each fragment is alone in its cell on a clean face, where a film that grows is crowded and rough. Energies are electronic, with no zero-point energy unless they say so. Against 9 binding energies of H, O and small molecules on Ru, Rh and Ir, derived from measurements, the mean absolute error was 0.33 eV (29% of the mean size) in rev-vdW-DF2, 0.49 (43%) in r²SCAN+rVV10, 0.33 (29%) in optB88-vdW and 0.29 (25%) in RPBE. In rev-vdW-DF2, all of them were too strong. RPBE's error is mostly that of NH₃ and two alkanes, which it binds too weakly or not at all. In rev-vdW-DF2, 7 differences between them of over 0.2 eV (0.61 on average) were 25% off, and 100% had the right sign. So rev-vdW-DF2 missed our pass mark (0.2 eV and 25%, with differences under 50% off and 85% right in sign). Trends between faces are barely tested. No measured case had a halogen, a precursor or a large ligand, or was on Mo or a compound."], "members": [{"member": "Cu(111)", "rev-vdW-DF2": 0.83, "r²SCAN+rVV10": 0.73, "optB88-vdW": 0.9, "RPBE": 0.9}, {"member": "Rh(100)", "rev-vdW-DF2": 0.23, "r²SCAN+rVV10": 0.16, "optB88-vdW": 0.34, "RPBE": 0.39}, {"member": "θ-CuAl₂(001)", "rev-vdW-DF2": 0.45, "r²SCAN+rVV10": 0.58, "optB88-vdW": 0.35, "RPBE": 0.46}], "agreement": {"margin": 0.05, "all methods but RPBE": {"on_each_member's_sign": {"agree": 3, "disagree": 0}, "on_each_pair's_order": {"agree": 2, "disagree": 0, "too_close_to_tell": 1}}, "all methods": {"on_each_member's_sign": {"agree": 3, "disagree": 0}, "on_each_pair's_order": {"agree": 2, "disagree": 0, "too_close_to_tell": 1}}, "r²SCAN+rVV10 against rev-vdW-DF2": {"on_each_member's_sign": {"agree": 3, "disagree": 0}, "on_each_pair's_order": {"agree": 3, "disagree": 0}, "mean_difference": -0.0133, "mean_absolute_difference_as_percent_of_the_mean_size": 19.9, "mean_absolute_difference_in_changes_between_members_as_percent_of_their_mean_size": 38.3}, "optB88-vdW against rev-vdW-DF2": {"on_each_member's_sign": {"agree": 3, "disagree": 0}, "on_each_pair's_order": {"agree": 2, "disagree": 0, "too_close_to_tell": 1}, "mean_difference": 0.0267, "mean_absolute_difference_as_percent_of_the_mean_size": 18.5, "mean_absolute_difference_in_changes_between_members_as_percent_of_their_mean_size": 35.0}, "RPBE against rev-vdW-DF2": {"on_each_member's_sign": {"agree": 3, "disagree": 0}, "on_each_pair's_order": {"agree": 3, "disagree": 0}, "mean_difference": 0.08, "mean_absolute_difference_as_percent_of_the_mean_size": 15.9, "mean_absolute_difference_in_changes_between_members_as_percent_of_their_mean_size": 25.0}}}, {"quantity": "the barrier, as the rise from the reactants to the highest of them, the top and the products, in eV", "methods_and_checks": ["Plane-wave PAW DFT. rev-vdW-DF2 made the structures and vibrations, from starts that learned potentials proposed, and r²SCAN+rVV10, optB88-vdW and RPBE are single points on those structures. optB88-vdW is close kin to rev-vdW-DF2, so their agreement shows little, and RPBE has no dispersion, so it binds large fragments too weakly. A star marks what is adsorbed. Each fragment is alone in its cell on a clean face, where a film that grows is crowded and rough. Energies are electronic, with no zero-point energy unless they say so. Against 15 barriers of small molecules on Ru, Rh, Ir and NiAl, derived from measurements (three are those of functionals that match molecular beams, one of them RPBE), the mean absolute error was 0.41 eV (46% of the mean size) in rev-vdW-DF2, 0.50 (55%) in r²SCAN+rVV10, 0.35 (39%) in optB88-vdW and 0.16 (18%) in RPBE. On average rev-vdW-DF2 put the 7 from the gas 0.56 eV (77%) too low, the 5 splittings on the surface 0.29 eV (31%) too low and the 3 recombinations 0.28 eV (22%) too high. In rev-vdW-DF2, 29 differences between them of over 0.2 eV (0.87 on average) were 58% off, and 86% had the right sign. So rev-vdW-DF2 missed our pass mark (0.2 eV and 25%, with differences under 50% off and 85% right in sign). RPBE met it. Trends between faces are barely tested. No measured case had a halogen, a precursor or a large ligand, or was on Mo or a silicide."], "members": [{"member": "Cu(111)", "rev-vdW-DF2": 1.5, "r²SCAN+rVV10": 1.49, "optB88-vdW": 1.59, "RPBE": 1.61}, {"member": "Rh(100)", "rev-vdW-DF2": 0.68, "r²SCAN+rVV10": 0.65, "optB88-vdW": 0.79, "RPBE": 0.83}, {"member": "θ-CuAl₂(001)", "note": "The top moves an atom of the slab by 0.96 Å, so it doesn't simply lie on the face as that was cut.", "rev-vdW-DF2": 1.63, "r²SCAN+rVV10": 1.63, "optB88-vdW": 1.63, "RPBE": 1.72}], "agreement": {"margin": 0.05, "all methods but RPBE": {"on_each_member's_sign": {"agree": 3, "disagree": 0}, "on_each_pair's_order": {"agree": 2, "disagree": 0, "too_close_to_tell": 1}}, "all methods": {"on_each_member's_sign": {"agree": 3, "disagree": 0}, "on_each_pair's_order": {"agree": 2, "disagree": 0, "too_close_to_tell": 1}}, "r²SCAN+rVV10 against rev-vdW-DF2": {"on_each_member's_sign": {"agree": 3, "disagree": 0}, "on_each_pair's_order": {"agree": 3, "disagree": 0}, "mean_difference": -0.0133, "mean_absolute_difference_as_percent_of_the_mean_size": 1.0, "mean_absolute_difference_in_changes_between_members_as_percent_of_their_mean_size": 3.2}, "optB88-vdW against rev-vdW-DF2": {"on_each_member's_sign": {"agree": 3, "disagree": 0}, "on_each_pair's_order": {"agree": 2, "disagree": 0, "too_close_to_tell": 1}, "mean_difference": 0.0667, "mean_absolute_difference_as_percent_of_the_mean_size": 5.2, "mean_absolute_difference_in_changes_between_members_as_percent_of_their_mean_size": 11.6}, "RPBE against rev-vdW-DF2": {"on_each_member's_sign": {"agree": 3, "disagree": 0}, "on_each_pair's_order": {"agree": 3, "disagree": 0}, "mean_difference": 0.117, "mean_absolute_difference_as_percent_of_the_mean_size": 9.2, "mean_absolute_difference_in_changes_between_members_as_percent_of_their_mean_size": 6.3}}}]}